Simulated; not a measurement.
{"what": "Modifying a surface, as before an etch: added HCl, on bare monoclinic HfO₂(-111)", "coverage": "1 HCl molecule in the cell, which is 0.8 per nm², or 1/3 for each (1×1) cell of the unreconstructed face", "series": "The coverage changes, through 1, 2, 4, 7, 9 and 14 in the cell.", "method": "Plane-wave PAW DFT in our DFT code, with a smooth cutoff centred on 570 eV, a Γ-centred 2×2 mesh, a dipole correction, and Gaussian smearing of 0.02 eV, extrapolated to zero. Slabs and gases were relaxed in r²SCAN+rVV10. RPBE, rev-vdW-DF2 and HSE06 are single points on the r²SCAN+rVV10 structures and lattice, and of those only rev-vdW-DF2 has dispersion. The cell keeps the untreated lattice, so a modified layer can be strained. Energies have no zero-point, thermal or spin–orbit terms, and none is a barrier. Each slab's energy had a search for lower electronic states, spin-polarised ones included (a lighter one in HSE06). Each gas is the lowest of a few shapes, in each functional's own lowest spin, which needn't be the measured ground state.", "starting_surface": "Hf₃₆O₇₂, over 131.0 Å². The slab was cut from the bulk crystal, with 3 trilayers, of which the lowest is held. Its back is bare and relaxed.", "search": "Basin hopping with short anneals, on the learned potentials PET-MAD-XS and PET-MAD-S (1.6), which have no spin, tried 5,032 structures, with the added atoms on the surface, in its bonds and beneath it. The lowest structures on like materials and with other added elements were also tried here, first on a learned potential. The surface's own atoms could move, but none was added or lost. A structure didn't count if a molecule had come off (but for a hydride that hydrogen bonds hold), if two like added atoms had bonded, if one lay among the held atoms, or if it stood over 6 Å above the starting top. DFT calculated 14 of them and relaxed 7, with PET-MAD-S choosing the optimiser's steps. The lowest in this cell needn't be the real surface's form, nor one that it can reach.", "known_errors": "This surface's values haven't been checked against measurements. On elemental metals, r²SCAN+rVV10 overbound 14 measured adatoms by a mean 12% of their bonds (0.41 eV), and RPBE erred by 5%. Against nine measured enthalpies of reactions among main-group gases, the bare electronic energies were off by a mean 2% (0.16 eV) in r²SCAN+rVV10, 8% in RPBE, 5% in rev-vdW-DF2 and 2% in HSE06. Against four of tungsten's fluorides, which also lack spin–orbit coupling, r²SCAN+rVV10 overbound by a mean 7% (0.9 eV). Removal energies haven't been checked against measurements, and aren't etch rates. They can jump by several eV between coverages, with how well the hole heals. Of about 1,600 whose remaining atoms another calculation also reached, a fifth were over 10% lower with the rest in its lowest known form. RPBE's removal energies can be far below the others'. In one test each on Si, TiN and HfO₂, relaxing the slabs in RPBE at its own volume raised them by 1, 5 and 19% (up to 0.65 eV), which closed under a fifth of that difference. A second search, twice as hard and from another seed, ended over 0.05 eV a cell above or below the first in 3 of 78 plain overlayers, and in 33 of 76 rebuilt layers. Those 33 differed by a median 3% of the mean reaction energy (0.04 eV), and four by over 10%. On the same structures and one k-point, VASP differed from our DFT code by a mean 0.7% in both 173 reaction energies (0.01 eV) and 100 removal energies (0.03 eV).", "lowest_structure_in_r²SCAN+rVV10": "The added atoms lie on the surface, and break none of its back bonds. Still whole: 0 of the 1 HCl.", "reaction_energies_eV (negative is downhill)": [{"reaction": "HCl(g) → HCl(surface, split or whole)", "mean_from_the_starting_surface": {"r²SCAN+rVV10": -2.22, "RPBE": -1.24, "rev-vdW-DF2": -1.92, "HSE06": -1.84}, "methods_on_its_sign": "they agree"}], "the_modified_layer": {"about": "All in r²SCAN+rVV10, as means over each group. For the surface's own atoms, two numbers are the values before and after the modification. Bonds are judged by distance. A back bond joins two of the starting surface's atoms, other than H and terminal groups, and counts as broken once it's 25% longer or another atom has gone into it. ICOHP (more negative for a stronger covalent bond, and not a bond energy) and the bond order ICOBI come from our DFT code's own, still provisional projection, and compare only between bonds of the same elements. Bader's charges are left out where their basins are in doubt. Löwdin's depend on the projection, and show only trends.", "added_atoms": [{"atoms": "1 Cl, bonded to 1 Hf", "height_over_those_Å": 2.26, "Bader_charge_e": -0.73, "Löwdin_charge_e": -0.42, "Cl–Hf": {"length_Å": 2.54, "ICOHP_eV": -3.86, "ICOBI": 0.59}}, {"atoms": "1 H, bonded to 1 O", "height_over_those_Å": 0.7, "Bader_charge_e": 0.6, "Löwdin_charge_e": 0.41, "H–O": {"length_Å": 0.965, "ICOHP_eV": -9.2, "ICOBI": 0.78}}], "lowest_and_highest_added_atom_over_the_starting_top_Å": [0.77, 0.95], "mean_distance_to_the_nearest_like_added_atom_Å": {"Cl": 11.87, "H": 11.87}, "the_surface's_atoms": [{"atoms": "1 Hf, bonded to 1 Cl of the added atoms", "rise_Å": 0.13, "Bader_charge_e": [2.69, 2.69], "change_of_Löwdin_charge_e": -0.06, "back_bonds_an_atom": {"before": 6.0, "kept": 6.0}, "kept_back_bonds": {"to": "O", "length_Å": [2.098, 2.154], "ICOHP_eV": [-4.89, -4.28], "ICOBI": [0.603, 0.52]}}, {"atoms": "1 O, bonded to 1 H of the added atoms", "rise_Å": 0.07, "Bader_charge_e": [-1.25, -1.3], "change_of_Löwdin_charge_e": -0.06, "back_bonds_an_atom": {"before": 2.0, "kept": 2.0}, "kept_back_bonds": {"to": "Hf", "length_Å": [1.968, 2.159], "ICOHP_eV": [-7.0, -4.33], "ICOBI": [0.949, 0.518]}}], "broken_back_bonds_in_the_cell": 0}, "levels_eV": {"about": "The edges are the highest filled and lowest empty levels on the mesh, from the vacuum over the top face. The whole slab's are often states of its untreated back. They are a thin slab's, which may be surface states, and aren't the bulk's ionisation energy or electron affinity.", "edges": {"r²SCAN+rVV10": {"before": {"whole_slab": [-6.84, -2.36]}, "after": {"whole_slab": [-6.94, -2.45]}}, "HSE06": {"before": {"whole_slab": [-7.53, -1.91]}, "after": {"whole_slab": [-7.62, -2.01]}}}, "rise_of_the_vacuum_level_over_the_held_atoms'_potential": {"r²SCAN+rVV10": 0.08, "RPBE": 0.1, "rev-vdW-DF2": 0.08, "HSE06": 0.09}}, "other_structures": {"others_that_r²SCAN+rVV10_relaxed_to_within_0.01_to_0.2_eV_a_cell": 4, "some_with_other_sites_or_bonds (which needn't be the next lowest)": [{"r²SCAN+rVV10_energy_above_this_one_eV_a_cell": 0.47, "added_atoms": "1 Cl bonded to 1 Hf; 1 H bonded to 1 O. Broken bonds of the surface's own: 1."}]}, "structure": {"about": "Relaxed in r²SCAN+rVV10, in Cartesian Å, and without its 63 deepest atoms.", "cell": [[11.87, 0.0, 0.0], [-4.945, 11.033, 0.0], [0.0, 0.0, 28.0]], "added": ["Cl 7.94 3.17 11.72", "H 6.54 5.56 11.55"], "others": ["O 6.62 6.22 10.84", "O 0.37 2.61 10.79", "O 0.98 9.99 10.77", "O 3.27 1.69 10.31", "O 3.94 9.02 10.30", "O -2.29 5.41 10.26", "O 3.91 5.34 10.23", "O -1.72 8.96 10.21", "O 9.67 1.52 10.04", "Hf -1.18 3.46 9.92", "O 6.40 8.78 9.90", "O 0.13 5.18 9.88", "Hf -0.53 10.88 9.86", "O 5.70 1.53 9.82", "Hf 5.01 7.19 9.80", "O 0.25 0.10 9.60", "Hf 5.16 10.58 9.60", "Hf -1.11 6.93 9.60", "O 0.91 7.50 9.58", "Hf 4.47 3.24 9.56", "Hf 7.64 2.05 9.46", "Hf 2.07 9.19 9.35", "Hf 1.42 1.79 9.34", "Hf 2.01 5.69 9.33", "Hf -3.58 9.35 9.32", "O 6.41 3.88 9.28", "Hf 7.78 5.39 9.21", "O 8.02 0.03 8.86", "O 2.45 3.71 8.83", "O -3.17 7.36 8.81", "O 8.85 3.59 8.63", "O -2.36 10.93 8.60", "O 3.27 7.25 8.60", "O -0.23 2.78 8.29", "O 6.07 6.49 8.29", "O 0.41 10.13 8.27", "O 5.17 10.22 7.64", "O -1.08 6.57 7.63", "O 4.45 2.82 7.61", "O 7.23 1.93 7.28", "O 1.62 5.61 7.28", "O -3.99 9.28 7.27", "O 2.42 9.20 7.05", "O 8.04 5.50 7.05", "O 1.76 1.85 7.04"]}, "run_times": ["r²SCAN+rVV10 relaxation of the starting surface in our DFT code, with other functionals' single points (108 atoms): 774 s on 16 vCPUs (AMD EPYC).", "r²SCAN+rVV10 relaxations of a gas in our DFT code, with other functionals' single points (2 atoms): 291 s on 8 vCPUs (AMD EPYC).", "relaxations with the treatment undone, on the learned potential PET-MAD-S (1.6): 44 s on 16 vCPUs (AMD EPYC 9755).", "HSE06 single points in our DFT code, from r²SCAN+rVV10's states, 2 runs (108 to 110 atoms): 58 to 64 s each on one H200.", "basin hopping on the learned potentials PET-MAD-XS and PET-MAD-S (1.6), 2 runs (110 atoms): 1,274 to 1,637 s each on 16 vCPUs (AMD EPYC).", "r²SCAN+rVV10 relaxations of a coverage's candidates in our DFT code, with other functionals' single points (110 atoms): 2,981 s on 16 vCPUs (AMD EPYC).", "relaxations with a learned potential, and not DFT, 2 runs (110 atoms): 1 to 2 s each on one shared H100.", "a look for atoms to remove, on the learned potential PET-MAD-S (1.6): 1 s on 16 vCPUs (AMD EPYC)."]}